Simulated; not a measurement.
{"material": "Ti(0001) on TiSi₂(001) (C49 structure)", "family": "metal films on ceramics with which they would react", "design": {"metal": "Ti(0001)", "substrate": "C49-TiSi2(001)"}, "interface": "Ti(0001) on TiSi₂(001) (C49 structure)", "metal_structure": "hcp", "model": "A clean film on a clean face, at 0 K. It is strained to a common cell with at least six of its atoms to a layer, and never to a smaller one or a multiple of that, even where the two lattices match, so it usually meets the face at many different sites. The work of adhesion is the work to part them, or twice the metal's surface energy if that is less. The contact angle follows from it by the Young–Dupré equation.", "method": "r²SCAN+rVV10 with PAW at 450 eV, in the DFT code. The learned potential PET-MAD searched for the face's reconstruction and the film's placing, and DFT relaxed the lowest that it found, with the ceramic's lower half held and the film's outer layers rigid. There is no dipole correction. Each material's crystal and surface energy, and an insulator's band edges, were calculated once beforehand, and aren't among this design's timed runs.", "check_against_measurements": {"summary": "This method failed its check. On 45 pairs that would react, changes in the work of adhesion were 1.3 J/m² from those of liquid drops, mostly read at second hand, where 0.45 was allowed and predicting none gives 0.94. Under half of the large changes had the right sign. The drops' works were divided by 0.78, for temperature. A real drop lies on the products of its reaction, while this film lies on the unreacted crystal. The angle was not scored, and the height and any barrier are unchecked.", "properties": {}}, "caution": "Some of these results are doubtful; see the notes after them.", "work_of_adhesion_J_per_m2": 4.07, "work_to_part_J_per_m2": 4.07, "work_to_part_before_sides_relax_J_per_m2": 4.82, "work_to_part_by_PET_MAD_J_per_m2": 3.97, "given_back_as_sides_relax_J_per_m2": {"film": 0.62, "ceramic": 0.13}, "contact_angle_degrees": 46, "metal_surface_energy_J_per_m2": 2.4, "ceramic_surface_energy_mean_of_both_faces_J_per_m2": 1.88, "first_layer_above_highest_ceramic_atom_angstrom": 1.9, "first_layer_to_nearest_ceramic_atom": {"Ti–Ti": {"least_angstrom": 2.62, "mean_angstrom": 3.05, "film_atoms": 16, "film_atoms_near_the_least": 6, "near_means_within_angstrom": 0.35}, "Ti–Si": {"least_angstrom": 2.43, "mean_angstrom": 2.61, "film_atoms": 16, "film_atoms_near_the_least": 15, "near_means_within_angstrom": 0.35}}, "in_the_top_angstrom_of_a_cell_of_the_bare_face": "2 Si and 1 Ti", "area_angstrom2": 118.6, "film_principal_strains": [0.0551, -0.054], "angle_as_laid_between_film_shortest_in_plane_bond_and_face_shortest_repeat_degrees": 24.7, "k_mesh": [3, 3, 1], "crystals": ["TiSi₂ is indexed in Cmcm, with a = 3.521 Å, b = 13.469 Å, c = 3.562 Å, as DFT relaxed it. It started from the Materials Project's entry mp-1077503, which PET-MAD relaxed first."], "structure_relaxed_by_PET_MAD": {"cell_angstrom": [[-8.742, -6.814, 0.0], [4.289, -10.221, 0.0], [0.0, 0.0, 29.111]], "elements": ["Ti", "Ti", "Ti", "Ti", "Ti", "Si", "Si", "Si", "Si", "Si", "Si", "Si", "Si", "Si", "Si", "Ti", "Ti", "Ti", "Ti", "Ti", "Si", "Si", "Si", "Si", "Si", "Si", "Si", "Si", "Si", "Si", "Ti", "Ti", "Ti", "Ti", "Ti", "Si", "Si", "Si", "Si", "Si", "Si", "Si", "Si", "Si", "Si", "Ti", "Ti", "Ti", "Ti", "Ti", "Si", "Si", "Si", "Si", "Si", "Si", "Si", "Si", "Si", "Si", "Ti", "Ti", "Ti", "Ti", "Ti", "Si", "Si", "Si", "Si", "Si", "Si", "Si", "Si", "Si", "Si", "Ti", "Ti", "Ti", "Ti", "Ti", "Si", "Si", "Si", "Si", "Si", "Si", "Si", "Si", "Si", "Si", "Ti", "Ti", "Ti", "Ti", "Ti", "Ti", "Ti", "Ti", "Ti", "Ti", "Ti", "Ti", "Ti", "Ti", "Ti", "Ti", "Ti", "Ti", "Ti", "Ti", "Ti", "Ti", "Ti", "Ti", "Ti", "Ti", "Ti", "Ti", "Ti", "Ti", "Ti", "Ti", "Ti", "Ti", "Ti", "Ti", "Ti", "Ti", "Ti", "Ti", "Ti", "Ti", "Ti", "Ti", "Ti", "Ti", "Ti", "Ti", "Ti", "Ti", "Ti", "Ti", "Ti", "Ti", "Ti", "Ti", "Ti", "Ti", "Ti", "Ti", "Ti", "Ti", "Ti", "Ti"], "positions_angstrom": [[-4.882, -13.284, 5.693], [-3.992, -9.877, 5.693], [-3.101, -6.47, 5.693], [-2.21, -3.063, 5.693], [2.969, -9.877, 5.693], [-0.735, -5.268, 5.5], [0.155, -1.861, 5.5], [-3.408, -15.488, 5.5], [-2.517, -12.082, 5.5], [-1.626, -8.675, 5.5], [-6.376, -11.074, 5.622], [-5.485, -7.667, 5.622], [-4.594, -4.26, 5.622], [0.585, -11.074, 5.622], [1.476, -7.667, 5.622], [0.416, -3.749, 7.372], [-7.436, -7.156, 7.372], [-2.256, -13.97, 7.372], [-1.366, -10.563, 7.372], [-0.475, -7.156, 7.372], [-3.866, -11.729, 7.392], [-2.975, -8.322, 7.392], [-2.084, -4.915, 7.392], [-1.193, -1.508, 7.392], [-4.756, -15.136, 7.392], [1.913, -5.961, 7.321], [-5.939, -9.368, 7.321], [-5.048, -5.961, 7.321], [0.131, -12.774, 7.321], [1.022, -9.368, 7.321], [-4.905, -13.277, 9.174], [-4.014, -9.87, 9.174], [-3.123, -6.463, 9.174], [-2.233, -3.056, 9.174], [2.947, -9.87, 9.174], [-0.573, -5.31, 9.174], [0.318, -1.903, 9.174], [-3.245, -15.531, 9.174], [-2.354, -12.124, 9.174], [-1.464, -8.717, 9.174], [-6.38, -11.071, 9.174], [-5.489, -7.664, 9.174], [-4.599, -4.257, 9.174], [0.581, -11.071, 9.174], [1.472, -7.664, 9.174], [0.44, -3.762, 10.925], [-7.407, -7.156, 10.926], [-2.208, -13.97, 10.937], [-1.31, -10.567, 10.922], [-0.439, -7.183, 10.922], [-3.895, -11.721, 10.951], [-3.051, -8.319, 10.928], [-2.13, -4.922, 10.935], [-1.256, -1.488, 10.926], [-4.796, -15.097, 10.938], [1.931, -5.96, 10.953], [-5.929, -9.357, 10.95], [-5.03, -5.97, 10.962], [0.173, -12.788, 10.957], [1.062, -9.379, 10.952], [-4.92, -13.247, 12.735], [-4.045, -9.893, 12.73], [-3.15, -6.494, 12.714], [-2.217, -3.076, 12.699], [2.991, -9.84, 12.706], [-0.59, -5.364, 12.681], [0.248, -1.874, 12.686], [-3.271, -15.486, 12.698], [-2.29, -12.09, 12.674], [-1.533, -8.718, 12.675], [-6.422, -11.042, 12.771], [-5.516, -7.671, 12.798], [-4.561, -4.274, 12.78], [0.632, -11.087, 12.77], [1.478, -7.664, 12.758], [0.276, -3.717, 14.338], [-7.506, -7.136, 14.361], [-2.186, -13.939, 14.356], [-1.284, -10.463, 14.39], [-0.529, -7.272, 14.388], [-3.634, -11.799, 14.577], [-3.006, -8.365, 14.584], [-2.026, -5.02, 14.572], [-1.174, -1.489, 14.68], [-4.561, -15.03, 14.697], [1.678, -5.857, 14.474], [-6.09, -9.376, 14.658], [-5.097, -5.959, 14.682], [0.181, -12.765, 14.648], [1.213, -9.407, 14.555], [-8.34, -15.529, 16.794], [-6.507, -13.946, 16.57], [-4.065, -10.047, 16.211], [-10.751, -15.774, 16.943], [-7.782, -18.133, 16.693], [-5.465, -16.59, 16.385], [-3.967, -13.317, 16.604], [-10.466, -18.668, 16.586], [-6.382, -20.344, 16.386], [-3.767, -19.053, 16.556], [-2.717, -15.784, 16.582], [-9.045, -21.181, 16.694], [-4.746, -22.703, 16.579], [-2.144, -21.476, 16.634], [-1.182, -18.003, 16.752], [-7.515, -23.512, 16.298], [-9.081, -17.303, 18.964], [-6.853, -15.204, 19.034], [-5.096, -12.577, 18.927], [-11.961, -17.388, 18.862], [-7.85, -19.902, 18.904], [-5.956, -17.815, 18.872], [-4.078, -15.206, 18.902], [-10.773, -19.976, 18.91], [-6.807, -22.377, 18.754], [-4.773, -20.308, 18.888], [-3.073, -17.717, 18.846], [-9.739, -22.621, 18.902], [-9.699, -14.545, 19.02], [-7.744, -12.45, 18.92], [-1.804, -20.135, 18.933], [-8.303, -24.885, 18.965], [-8.368, -15.716, 21.298], [-6.45, -13.374, 21.298], [-4.532, -11.031, 21.298], [-11.357, -15.503, 21.298], [-7.295, -18.271, 21.298], [-5.378, -15.929, 21.298], [-3.46, -13.587, 21.298], [-10.285, -18.058, 21.298], [-6.223, -20.826, 21.298], [-4.306, -18.484, 21.298], [-2.388, -16.142, 21.298], [-9.213, -20.613, 21.298], [-5.151, -23.381, 21.298], [-3.233, -21.039, 21.298], [-1.316, -18.697, 21.298], [-8.141, -23.168, 21.298], [-8.649, -17.348, 23.611], [-6.732, -15.006, 23.611], [-4.814, -12.664, 23.611], [-11.639, -17.135, 23.611], [-7.577, -19.904, 23.611], [-5.66, -17.561, 23.611], [-3.742, -15.219, 23.611], [-10.567, -19.691, 23.611], [-6.505, -22.459, 23.611], [-4.587, -20.116, 23.611], [-2.67, -17.774, 23.611], [-9.495, -22.246, 23.611], [-9.722, -14.793, 23.611], [-7.804, -12.451, 23.611], [-1.598, -20.329, 23.611], [-8.422, -24.801, 23.611]]}, "structure_relaxed_by_DFT": {"cell_angstrom": [[-8.742, -6.814, 0.0], [4.289, -10.221, 0.0], [0.0, 0.0, 29.111]], "elements": ["Ti", "Ti", "Ti", "Ti", "Ti", "Si", "Si", "Si", "Si", "Si", "Si", "Si", "Si", "Si", "Si", "Ti", "Ti", "Ti", "Ti", "Ti", "Si", "Si", "Si", "Si", "Si", "Si", "Si", "Si", "Si", "Si", "Ti", "Ti", "Ti", "Ti", "Ti", "Si", "Si", "Si", "Si", "Si", "Si", "Si", "Si", "Si", "Si", "Ti", "Ti", "Ti", "Ti", "Ti", "Si", "Si", "Si", "Si", "Si", "Si", "Si", "Si", "Si", "Si", "Ti", "Ti", "Ti", "Ti", "Ti", "Si", "Si", "Si", "Si", "Si", "Si", "Si", "Si", "Si", "Si", "Ti", "Ti", "Ti", "Ti", "Ti", "Si", "Si", "Si", "Si", "Si", "Si", "Si", "Si", "Si", "Si", "Ti", "Ti", "Ti", "Ti", "Ti", "Ti", "Ti", "Ti", "Ti", "Ti", "Ti", "Ti", "Ti", "Ti", "Ti", "Ti", "Ti", "Ti", "Ti", "Ti", "Ti", "Ti", "Ti", "Ti", "Ti", "Ti", "Ti", "Ti", "Ti", "Ti", "Ti", "Ti", "Ti", "Ti", "Ti", "Ti", "Ti", "Ti", "Ti", "Ti", "Ti", "Ti", "Ti", "Ti", "Ti", "Ti", "Ti", "Ti", "Ti", "Ti", "Ti", "Ti", "Ti", "Ti", "Ti", "Ti", "Ti", "Ti", "Ti", "Ti", "Ti", "Ti", "Ti", "Ti"], "positions_angstrom": [[-4.882, -13.284, 5.693], [-3.992, -9.877, 5.693], [-3.101, -6.47, 5.693], [-2.21, -3.063, 5.693], [2.969, -9.877, 5.693], [-0.735, -5.268, 5.5], [0.155, -1.861, 5.5], [-3.408, -15.488, 5.5], [-2.517, -12.082, 5.5], [-1.626, -8.675, 5.5], [-6.376, -11.074, 5.622], [-5.485, -7.667, 5.622], [-4.594, -4.26, 5.622], [0.585, -11.074, 5.622], [1.476, -7.667, 5.622], [0.416, -3.749, 7.372], [-7.436, -7.156, 7.372], [-2.256, -13.97, 7.372], [-1.366, -10.563, 7.372], [-0.475, -7.156, 7.372], [-3.866, -11.729, 7.392], [-2.975, -8.322, 7.392], [-2.084, -4.915, 7.392], [-1.193, -1.508, 7.392], [-4.756, -15.136, 7.392], [1.913, -5.961, 7.321], [-5.939, -9.368, 7.321], [-5.048, -5.961, 7.321], [0.131, -12.774, 7.321], [1.022, -9.368, 7.321], [-4.905, -13.277, 9.174], [-4.014, -9.87, 9.174], [-3.123, -6.463, 9.174], [-2.233, -3.056, 9.174], [2.947, -9.87, 9.174], [-0.573, -5.31, 9.174], [0.318, -1.903, 9.174], [-3.245, -15.531, 9.174], [-2.354, -12.124, 9.174], [-1.464, -8.717, 9.174], [-6.38, -11.071, 9.174], [-5.489, -7.664, 9.174], [-4.599, -4.257, 9.174], [0.581, -11.071, 9.174], [1.472, -7.664, 9.174], [0.434, -3.763, 10.937], [-7.418, -7.159, 10.935], [-2.223, -13.965, 10.955], [-1.328, -10.562, 10.938], [-0.452, -7.179, 10.937], [-3.885, -11.719, 10.964], [-3.032, -8.319, 10.941], [-2.132, -4.918, 10.943], [-1.246, -1.494, 10.941], [-4.784, -15.112, 10.954], [1.933, -5.967, 10.962], [-5.926, -9.359, 10.962], [-5.034, -5.968, 10.974], [0.169, -12.784, 10.977], [1.057, -9.382, 10.966], [-4.886, -13.269, 12.771], [-4.033, -9.881, 12.769], [-3.147, -6.48, 12.741], [-2.216, -3.075, 12.743], [2.997, -9.863, 12.748], [-0.627, -5.356, 12.704], [0.249, -1.886, 12.7], [-3.268, -15.511, 12.718], [-2.322, -12.078, 12.713], [-1.547, -8.707, 12.704], [-6.4, -11.046, 12.785], [-5.506, -7.67, 12.817], [-4.571, -4.27, 12.805], [0.617, -11.072, 12.817], [1.477, -7.685, 12.785], [0.291, -3.728, 14.357], [-7.493, -7.164, 14.395], [-2.208, -13.946, 14.4], [-1.311, -10.442, 14.454], [-0.525, -7.266, 14.435], [-3.676, -11.79, 14.616], [-3.019, -8.306, 14.601], [-2.023, -5.018, 14.596], [-1.145, -1.529, 14.696], [-4.559, -15.07, 14.704], [1.682, -5.868, 14.456], [-6.057, -9.391, 14.671], [-5.086, -5.957, 14.702], [0.163, -12.766, 14.655], [1.222, -9.393, 14.593], [-8.351, -15.571, 16.853], [-6.463, -13.969, 16.511], [-4.051, -10.002, 16.224], [-10.788, -15.646, 16.944], [-7.738, -18.155, 16.7], [-5.439, -16.642, 16.405], [-3.92, -13.37, 16.611], [-10.457, -18.615, 16.658], [-6.388, -20.362, 16.422], [-3.713, -19.114, 16.57], [-2.725, -15.856, 16.611], [-9.121, -21.174, 16.686], [-4.692, -22.676, 16.583], [-2.027, -21.525, 16.637], [-1.197, -18.029, 16.807], [-7.565, -23.446, 16.373], [-9.028, -17.308, 18.955], [-6.783, -15.11, 19.017], [-5.064, -12.609, 18.947], [-11.964, -17.362, 18.866], [-7.899, -19.936, 18.893], [-5.999, -17.786, 18.901], [-4.01, -15.222, 18.924], [-10.788, -19.994, 18.891], [-6.706, -22.406, 18.85], [-4.782, -20.236, 18.915], [-3.076, -17.768, 18.848], [-9.688, -22.569, 18.942], [-9.678, -14.583, 19.038], [-7.787, -12.428, 18.963], [-1.791, -20.184, 18.947], [-8.337, -24.848, 18.994], [-8.306, -15.693, 21.284], [-6.388, -13.351, 21.284], [-4.471, -11.009, 21.284], [-11.296, -15.48, 21.284], [-7.234, -18.248, 21.284], [-5.316, -15.906, 21.284], [-3.399, -13.564, 21.284], [-10.224, -18.035, 21.284], [-6.162, -20.803, 21.284], [-4.244, -18.461, 21.284], [-2.326, -16.119, 21.284], [-9.151, -20.59, 21.284], [-5.089, -23.359, 21.284], [-3.172, -21.016, 21.284], [-1.254, -18.674, 21.284], [-8.079, -23.146, 21.284], [-8.588, -17.326, 23.597], [-6.67, -14.983, 23.597], [-4.753, -12.641, 23.597], [-11.578, -17.113, 23.597], [-7.516, -19.881, 23.597], [-5.598, -17.538, 23.597], [-3.681, -15.196, 23.597], [-10.505, -19.668, 23.597], [-6.444, -22.436, 23.597], [-4.526, -20.094, 23.597], [-2.608, -17.751, 23.597], [-9.433, -22.223, 23.597], [-9.66, -14.77, 23.597], [-7.742, -12.428, 23.597], [-1.536, -20.307, 23.597], [-8.361, -24.778, 23.597]]}, "notes_on_the_results": {"warnings": ["The first layer's atoms have moved sideways against one another by 0.7 Å in rms, so that layer has turned or rearranged under the rest of the film, and the results are for that structure. In PET-MAD this placing takes 3.97 J/m² to part, against a median of 3.96 for all 16.", "The ceramic itself would cleave for less than the work of adhesion, at 3.76 J/m².", "By PET-MAD's energies of known phases, these two would react, by 0.49 eV an atom. This is their contact before any new phase has grown."]}, "run_times": ["search of a film's placings with PET-MAD (154 atoms): 149 s on 16 vCPUs (AMD EPYC).", "r²SCAN+rVV10 relaxation of a slab, 5 runs (64 to 154 atoms): 68 to 3,067 s each on 16 vCPUs (Intel Xeon)."]}